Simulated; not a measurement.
{"formula": "BaCu2S2", "space_group": "Pnma", "property": "Seebeck coefficient against doping and temperature", "of": {"carriers": "electrons"}, "method": {"name": "Boltzmann equation at a constant relaxation time, on HSE06's bands with spin–orbit coupling, as our own script fitted them to its levels and r²SCAN's", "program": "The DFT code and BoltzTraP2 26.3.1", "known_error": "In our only tests with gaps over 1 eV in r²SCAN, on three oxides and TiCoSb, whose gaps reach 2.2 eV, it fell short of all 14 measured coefficients, typically by a third."}, "notes": ["BoltzTraP2 interpolated the bands from 175 k-points that symmetry leaves distinct, and misses further points near the edges by about 2 meV.", "Each mass is that of one parabolic band with as many electrons and the same conductivity or Seebeck coefficient.", "The values without an axis are for grains of all orientations side by side.", "While one sign of carrier conducts, the coefficient depends on how the relaxation time changes with energy, and not on its length. The second set of values has scattering in proportion to the density of states, which in doped crystals missed measurements by more, nearly always falling short, and sometimes had the wrong sign.", "The highest power factor is sought among the dopings of 10¹⁷ to 10²¹ per cm³ that give the coefficient the carriers' own sign, and leave the Fermi level within 0.5 eV of the gap.", "Doping only moves the Fermi level in the static crystal's bands, which is crude at 10²¹ per cm³. Phonon drag and polarons are left out, and whether the crystal can be so doped or so heated isn't calculated.", "The remaining notes are on the crystal's structure and ground state.", "A real form can lie above another if it is made at high pressure or temperature. DFT can also misrank two forms, as r²SCAN puts rutile above anatase, and hcp Co above bcc.", "r²SCAN puts Cu's and Ag's filled d levels too high, so such a compound's gap is typically 0.6 to 1.1 eV too narrow, and can close."], "structure": {"cell": {"a": 9.238, "b": 4.026, "c": 10.356}, "sites": [["Ba", "4c", 0.2394, 0.25, 0.1759], ["Cu", "4c", 0.0567, 0.25, 0.8858], ["Cu", "4c", 0.0828, 0.25, 0.4561], ["S", "4c", 0.3433, 0.25, 0.4586], ["S", "4c", 0.4814, 0.25, 0.8332]], "relaxed_in": "r²SCAN", "starting_structure": "a measured one from the Crystallography Open Database"}, "values": {"net_doping_per_cm3": [1e+18, 1e+19, 1e+20, 1e+21], "seebeck_coefficient_microvolt_per_K": {"300 K": [-535, -338, -148, -33], "600 K": [-613, -415, -221, -61], "900 K": [-658, -460, -264, -86]}, "seebeck_coefficient_with_scattering_by_density_of_states_microvolt_per_K": {"300 K": [-511, -314, -124, -26], "600 K": [-580, -382, -188, -48], "900 K": [-624, -426, -230, -66]}, "seebeck_coefficient_by_axis_microvolt_per_K": {"a": {"300 K": [-537, -339, -148, -29], "600 K": [-616, -418, -224, -47], "900 K": [-656, -458, -261, -67]}, "b": {"300 K": [-535, -337, -148, -35], "600 K": [-614, -416, -222, -66], "900 K": [-661, -462, -267, -90]}, "c": {"300 K": [-532, -335, -144, -9], "600 K": [-598, -400, -203, -30], "900 K": [-634, -435, -238, -68]}}, "conductivity_over_relaxation_time_1e18_per_ohm_m_s": {"300 K": [0.038, 0.38, 3.9, 38], "600 K": [0.039, 0.39, 3.9, 37], "900 K": [0.038, 0.38, 3.8, 35]}, "conductivity_over_relaxation_time_by_axis_1e18_per_ohm_m_s": {"a": {"300 K": [0.02, 0.2, 2.0, 22], "600 K": [0.021, 0.21, 2.1, 20], "900 K": [0.02, 0.2, 2.0, 18]}, "b": {"300 K": [0.087, 0.87, 8.8, 87], "600 K": [0.088, 0.88, 8.9, 86], "900 K": [0.088, 0.88, 8.8, 84]}, "c": {"300 K": [0.0082, 0.082, 0.82, 4.9], "600 K": [0.0078, 0.078, 0.77, 4.7], "900 K": [0.007, 0.07, 0.68, 4.5]}}, "fermi_level_above_the_conduction_band_bottom_eV": {"300 K": [-0.1, -0.04, 0.04, 0.28], "600 K": [-0.25, -0.13, 0.01, 0.27], "900 K": [-0.42, -0.24, -0.04, 0.26]}, "conductivity_mass_in_electron_masses": {"300 K": [0.73, 0.73, 0.72, 0.74], "600 K": [0.72, 0.72, 0.72, 0.77], "900 K": [0.73, 0.73, 0.74, 0.8]}, "seebeck_mass_in_electron_masses": {"300 K": [1.4, 1.4, 1.3, 1.1], "600 K": [1.3, 1.3, 1.2, 1.0], "900 K": [1.2, 1.2, 1.2, 1.0]}, "highest_power_factor_over_relaxation_time_1e10_W_per_m_K2_s": {"300 K": 8.5, "600 K": 22, "900 K": 35}, "doping_at_that_power_factor_per_cm3": {"300 K": 1e+20, "600 K": 3e+20, "900 K": 4e+20}, "seebeck_coefficient_at_that_power_factor_microvolt_per_K": {"300 K": -148, "600 K": -144, "900 K": -158}, "gap_of_these_bands_eV": 2.08}, "ground_state": {"method": "r²SCAN", "program": "dft", "energy_above_hull_meV_per_atom": 9, "magnetic_order": "none"}, "notes_on_the_results": {"notes": ["The bands are r²SCAN's, corrected by a fit to HSE06's own levels at 48 k-points. Near the edges the fit misses a point that is left out of it by about 10 meV, on average.", "The bands have a gap of 2.08 eV, against a gap of 1.33 eV in r²SCAN with spin–orbit coupling.", "Within 0.3 eV of their bottom, the conduction bands have minima at Γ (one valley) and at Γ (one valley, 0.12 eV higher). Near the valence band's top the fit misses one of HSE06's own levels by 27 meV.", "The remaining notes are on the crystal's structure and ground state.", "The crystal lies 9 meV per atom above another structure of this formula, one from our own calculations in space group P2_1/c."]}, "run_times": {"this_property": ["r²SCAN+SOC single point with band energies, 5 runs (20 atoms, 24 k-points): from 17 s (bands at 6 k-points) to 54 s (bands at 59 k-points) on 16 vCPUs (AMD EPYC), summing to 3.5 min.", "Gaussian-process model of a hybrid's correction to the bands, 4 runs: 2 to 3 s each on 4 vCPUs (AMD EPYC), summing to 9 s.", "HSE06+SOC single point with band energies, 6 runs (20 atoms, 8 k-points, light settings): from 82 s (bands at 6 k-points) to 2.4 min (bands at 9 k-points) on 32 vCPUs (AMD EPYC), summing to 10 min.", "BoltzTraP2, band interpolation and Boltzmann transport (20 atoms, 16 bands, 175 irreducible k-points): 5 s on 4 vCPUs (AMD EPYC).", "BoltzTraP2, band interpolation and search for valleys (20 atoms, 16 bands, 175 irreducible k-points): 3 s on 4 vCPUs (AMD EPYC).", "Together these used 6.5 vCPU-hours."]}}